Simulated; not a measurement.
{"reaction": "Ga(triaz)3 → Ga(triaz)2 + triaz", "what": "Loss of triaz from tris(1,3-diisopropyltriazenido)gallium as a radical, in the gas", "ligands": {"triaz": "1,3-diisopropyltriazenido"}, "about": "Each species is calculated as one uncharged molecule in vacuum, in its lowest form found, whatever its form in a real solid, liquid or vapour. Molecules are chosen to fill series, and some have never been made.", "series": ["Loss of triaz from M(triaz)3 as a radical, in the gas", "Loss of X from GaX3 as a radical, in the gas"], "method": {"program": "The DFT code, in Gaussian basis sets, with all electrons and scalar relativity (X2C).", "structures": "Shapes, conformers and spins were searched with the learned potential OrbMol-v2. The lowest few of each spin were then relaxed in PBE0-D3(BJ), which also gave the harmonic vibrations. That used x2c-TZVPPall on C and H, and the energies' basis on other atoms.", "energies": "Single points on those structures, each with a search for lower electronic states, in x2c-TZVPPall (quadruple zeta from K on) with added diffuse functions, and with no counterpoise correction. Open shells are unrestricted, and so is a singlet where that lowers it. Each species has the spin that is lowest in ωB97M-V, which is the main method. ωB97M(2) is a double hybrid.", "thermal_terms": "An ideal gas at 1 bar, of rigid rotors with PBE0-D3(BJ)'s unscaled harmonic vibrations. The entropy of modes under about 100 cm⁻¹ is damped by Grimme's formula. Only one conformer counts, so entropies and free energies of floppy molecules are rough. All the methods share these terms, and the spin–orbit shift.", "charges_and_bond_orders": "Intrinsic charges and spin populations come from the DFT code's own form of intrinsic atomic orbitals, and bond orders are Wiberg–Mayer indices in similar orbitals.", "spin_orbit_coupling": "Only degenerate radicals' first-order lowering is counted, from their PBE0 orbitals, or for a free atom from the DFT code's built-in PBE atom."}, "check_against_measurements": "This reaction counts as unchecked, as the check had too few cases like it. On 36 measured main-group bond enthalpies (nearly all to H, halogens or alkyls, and none of them to Ga or In), ωB97M-V is off by a mean of 10 kJ/mol (3.1%), and passes the marks that were set beforehand.", "check_of_the_search": "Of 139 random reactions that were searched again, with 2.5 times the effort and other random starts, 0 of 263 species and 2 of 32 saddles came out over 4 kJ/mol lower. The largest fall in a barrier was 41 kJ/mol (13%). The reaction enthalpies moved by a mean of 0.1 kJ/mol (0.04%). That leaves out 1 whose repeat hadn't ended.", "products_less_reactants": {"enthalpy_at_298_K_kJ_per_mol": {"ωB97M-V": 367.9, "PBE0-D3(BJ)": 340.0, "r²SCAN-D4": 320.1, "ωB97M(2)": 369.7}, "agreement": "The 4 values agree on its sign. They span 50 kJ/mol, or 13% of ωB97M-V's.", "its_parts_kJ_per_mol": {"ωB97M-V electronic energy": 379.4, "spin–orbit shift": 0.0, "PBE0-D3(BJ) zero-point energy": -13.5, "heating to 298 K": 2.0}, "PBE0-D3(BJ)_entropy_at_298_K_J_per_mol_K": 246, "ωB97M-V_Gibbs_energy_at_1_bar_kJ_per_mol": {"298 K": 295, "500 K": 244, "700 K": 193}, "D3(BJ)_dispersion's_part_of_PBE0's_value_kJ_per_mol": 55.3}, "the_broken_bond_in_PBE0-D3(BJ)": {"ligand": "triaz", "binds": "by 2 of its 2 possible donor atoms", "distances_Å": {"Ga–N": [2.073, 2.079]}, "sum_of_those_bonds'_orders": 0.96, "ligand's_intrinsic_charge_e": -0.22, "ligand's_Bader_charge_e": -0.61, "electronic_energy_to_part_the_unrelaxed_fragments_kJ_per_mol": 400, "their_relaxation_afterwards_kJ_per_mol": {"the rest": -15, "the ligand": -35}}, "ceilings_on_the_rate": {"method": "A rough ceiling, as no path was searched: the equilibrium constant, times the rate at which the two products would rejoin if every collision of hard spheres 5 Å across did so, and at most kT/h. A barrier to rejoining, a change of spin or the need to line up makes the real rate lower, perhaps by powers of ten. It's the forward rate alone, in the high-pressure limit, so a small molecule at a reactor's pressure can be far slower, and a surface far faster. The rates aren't checked against measurements, and an error of 10 kJ/mol changes one 8-fold at 300 °C. The methods share their entropies, whose error can be tenfold too, and isn't in the spread.", "200 °C": {"log10_of_the_rate_per_s": {"ωB97M-V": -18.0, "PBE0-D3(BJ)": -15.0, "r²SCAN-D4": -12.8, "ωB97M(2)": -18.2}, "spread_across_methods_in_powers_of_ten": 5.5, "in_ωB97M-V": {"set_by": "the products' parting", "ΔH_kJ_per_mol": 366, "log10_of_the_prefactor_of_exp(−ΔH/RT)_per_s": 22.4}}, "300 °C": {"log10_of_the_rate_per_s": {"ωB97M-V": -11.0, "PBE0-D3(BJ)": -8.4, "r²SCAN-D4": -6.6, "ωB97M(2)": -11.1}, "spread_across_methods_in_powers_of_ten": 4.5, "in_ωB97M-V": {"set_by": "the products' parting", "ΔH_kJ_per_mol": 365, "log10_of_the_prefactor_of_exp(−ΔH/RT)_per_s": 22.3}}, "400 °C": {"log10_of_the_rate_per_s": {"ωB97M-V": -6.0, "PBE0-D3(BJ)": -3.8, "r²SCAN-D4": -2.3, "ωB97M(2)": -6.1}, "spread_across_methods_in_powers_of_ten": 3.8, "in_ωB97M-V": {"set_by": "the products' parting", "ΔH_kJ_per_mol": 364, "log10_of_the_prefactor_of_exp(−ΔH/RT)_per_s": 22.3}}}, "species": [{"species": "Ga(triaz)3", "name": "tris(1,3-diisopropyltriazenido)gallium", "formula": "C18H42GaN9", "spin": "singlet", "starts_relaxed": {"by the learned potential": 76, "by DFT, until clearly higher": 2}, "in_PBE0-D3(BJ)": {"bonds_to_the_centre": [{"ligand": "triaz", "count": 1, "binds": "by 2 of its 2 possible donor atoms", "distances_Å": {"Ga–N": [2.043, 2.095]}, "sum_of_those_bonds'_orders": 0.96, "ligand's_intrinsic_charge_e": -0.22}, {"ligand": "triaz", "count": 2, "binds": "by 2 of its 2 possible donor atoms", "distances_Å": {"Ga–N": [2.07, 2.077]}, "sum_of_those_bonds'_orders": 0.96, "ligand's_intrinsic_charge_e": -0.21}], "angles_degrees": {"N–Ga–N": [61, 99, 100, 101, 102, 103, 104, 153, 156]}, "centre's_charge_e": {"intrinsic": 0.65, "Bader": 1.81}, "dipole_moment_D": 0.12, "highest_filled_level_eV": -6.06, "orbital_gap_eV": 5.66, "zero_point_energy_kJ_per_mol": 1615.8, "entropy_at_298_K_J_per_mol_K": 884, "strongest_harmonic_infrared_bands_[cm⁻¹,km/mol]": [[1407, 142], [1435, 406], [1452, 821], [3052, 252], [3132, 386]], "atoms_Å": "Ga 0.000 0.000 0.000; C 2.609 0.185 3.621; C 1.357 0.731 2.956; C 1.217 2.234 3.153; N 1.274 0.385 1.550; N 2.352 0.364 0.857; N 2.057 0.148 -0.370; C 3.168 -0.047 -1.282; C 3.039 0.879 -2.479; C 3.243 -1.502 -1.719; H 2.578 0.387 4.693; H 3.505 0.648 3.207; H 2.689 -0.894 3.475; H 0.486 0.253 3.413; H 1.183 2.484 4.215; H 2.066 2.753 2.702; H 0.303 2.599 2.682; H 4.077 0.207 -0.727; H 3.013 1.924 -2.168; H 2.124 0.660 -3.033; H 3.883 0.743 -3.158; H 4.047 -1.647 -2.443; H 2.302 -1.807 -2.183; H 3.425 -2.154 -0.865; C -2.636 -0.397 -2.830; C -1.329 -1.174 -2.875; C -0.391 -0.622 -3.935; N -0.691 -1.153 -1.574; N -0.634 -2.265 -0.939; N -0.187 -2.054 0.241; C 0.099 -3.218 1.056; C 1.572 -3.591 0.963; C -0.305 -2.946 2.493; H -3.331 -0.851 -2.123; H -2.456 0.632 -2.513; H -3.109 -0.376 -3.814; H -1.544 -2.224 -3.100; H -0.860 -0.660 -4.920; H -0.144 0.419 -3.721; H 0.536 -1.196 -3.973; H -0.500 -4.045 0.659; H 1.790 -4.465 1.581; H 2.194 -2.762 1.307; H 1.846 -3.820 -0.068; H -0.073 -3.804 3.125; H -1.372 -2.740 2.572; H 0.241 -2.083 2.881; C 0.898 3.797 -0.414; C -0.358 3.213 -1.044; C -0.223 3.103 -2.553; N -0.654 1.919 -0.460; N -1.714 1.846 0.257; N -1.791 0.684 0.787; C -2.950 0.416 1.614; C -3.646 -0.847 1.133; C -2.547 0.313 3.077; H 0.758 3.956 0.655; H 1.740 3.115 -0.545; H 1.154 4.753 -0.876; H -1.209 3.861 -0.810; H -0.024 4.083 -2.992; H 0.606 2.444 -2.816; H -1.135 2.705 -3.000; H -3.627 1.268 1.494; H -4.494 -1.089 1.775; H -4.010 -0.724 0.112; H -2.954 -1.691 1.142; H -1.843 -0.509 3.224; H -3.420 0.128 3.706; H -2.070 1.235 3.411"}}, {"species": "Ga(triaz)2", "name": "bis(1,3-diisopropyltriazenido)gallium", "formula": "C12H28GaN6", "spin": "doublet", "⟨S²⟩_in_ωB97M-V": 0.756, "starts_relaxed": {"by the learned potential": 72, "by DFT, until clearly higher": 2}, "in_PBE0-D3(BJ)": {"bonds_to_the_centre": [{"ligand": "triaz", "count": 2, "binds": "by 2 of its 2 possible donor atoms", "distances_Å": {"Ga–N": [1.997, 2.166]}, "sum_of_those_bonds'_orders": 1.06, "ligand's_intrinsic_charge_e": -0.2}], "angles_degrees": {"N–Ga–N": [60, 105, 112, 155]}, "centre's_charge_e": {"intrinsic": 0.4, "Bader": 1.19}, "centre's_intrinsic_spin_population": 0.73, "dipole_moment_D": 0.37, "highest_filled_level_eV": -4.8, "orbital_gap_eV": 2.79, "zero_point_energy_kJ_per_mol": 1073.2, "entropy_at_298_K_J_per_mol_K": 691, "strongest_harmonic_infrared_bands_[cm⁻¹,km/mol]": [[1408, 243], [1428, 372], [1452, 451], [3050, 182], [3134, 245]], "atoms_Å": "Ga 0.000 0.000 0.000; C 1.316 3.652 0.440; C 2.169 2.449 0.064; C 2.946 1.913 1.254; N 1.334 1.404 -0.488; N 1.441 1.139 -1.745; N 0.602 0.235 -2.067; C 0.669 -0.256 -3.433; C 0.318 -1.733 -3.436; C -0.249 0.543 -4.346; H 0.566 3.367 1.181; H 1.932 4.449 0.862; H 0.796 4.043 -0.436; H 2.870 2.738 -0.726; H 2.260 1.556 2.025; H 3.586 1.081 0.958; H 3.570 2.693 1.693; H 1.701 -0.131 -3.780; H 0.362 -2.135 -4.449; H -0.694 -1.886 -3.054; H 1.005 -2.299 -2.806; H -1.290 0.437 -4.037; H -0.163 0.194 -5.377; H 0.011 1.602 -4.318; C -0.394 2.097 3.833; C -0.782 0.709 3.345; C 0.183 -0.352 3.841; N -0.820 0.659 1.894; N -1.942 0.916 1.345; N -1.856 0.736 0.072; C -3.017 1.032 -0.739; C -3.370 -0.176 -1.591; C -2.757 2.268 -1.589; H -0.405 2.136 4.925; H 0.610 2.360 3.494; H -1.091 2.845 3.454; H -1.789 0.479 3.712; H 0.234 -0.344 4.931; H -0.126 -1.346 3.514; H 1.188 -0.167 3.454; H -3.838 1.238 -0.045; H -3.598 -1.040 -0.966; H -4.235 0.035 -2.222; H -2.533 -0.438 -2.242; H -3.623 2.501 -2.211; H -2.542 3.130 -0.956; H -1.898 2.103 -2.242"}}, {"species": "triaz", "name": "the neutral radical of the 1,3-diisopropyltriazenido ligand", "formula": "C6H14N3", "smiles": "CC(C)[N]N=NC(C)C", "spin": "doublet", "⟨S²⟩_in_ωB97M-V": 0.764}], "run_times": ["search over shapes, conformers and spins, with the learned potential OrbMol-v2, 3 runs (23 to 70 atoms): 96 to 2,632 s each on 4 vCPUs (AMD EPYC).", "PBE0-D3(BJ) relaxations and vibrations, in the DFT code (70 atoms): 113 s on one H200.", "single points in four functionals, with PBE0's charges and bond orders, in the DFT code (70 atoms): 59 s on one H200.", "PBE0-D3(BJ) relaxations and vibrations, in the DFT code (47 atoms): 979 s on 32 vCPUs (AMD EPYC).", "single points in four functionals, with PBE0's charges and bond orders, in the DFT code (47 atoms): 220 s on 32 vCPUs (AMD EPYC).", "PBE0-D3(BJ) relaxations and vibrations, in the DFT code (23 atoms): 204 s on 8 vCPUs (AMD EPYC).", "single points in four functionals, with PBE0's charges and bond orders, in the DFT code (23 atoms): 75 s on 8 vCPUs (AMD EPYC).", "PBE0-D3(BJ) single points of the two unrelaxed fragments, in the DFT code (47 atoms): 20 s on 32 vCPUs (AMD EPYC)."]}